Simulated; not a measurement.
{"molecule": "AlH(OiPr)", "what": "The cross section and rate for the ionisation of hydrido(isopropoxo)aluminium by electrons, with its polarisability, in the gas", "formula": "C3H8AlO", "ligands": {"OiPr": "isopropoxo"}, "about": "Each species is calculated as one molecule in vacuum, in its lowest form found. Molecules are chosen to fill series, and some have never been made.", "series": ["The ions of MH(OiPr), in the gas", "The ions of Al(OiPr)X, in the gas", "The ions of AlHX, in the gas", "The ions of AlHₙ(OiPr), in the gas", "The ions of AlH₂₋ₙ(OiPr)ₙ, in the gas"], "method": {"structure": "The lowest form found of the neutral, a doublet, from starts that the learned potential OrbMol-v2 proposed. It was relaxed in ωB97X-D3(BJ), in PySCF.", "cross_section": "The binary-encounter-Bethe (BEB) model of Kim and Rudd (Phys. Rev. A 50, 3954), a formula with no fitted constant, on the binding and kinetic energies of Hartree–Fock orbitals from PySCF 2.15.1. Those are in def2-TZVP. The level with the largest share (97%) of the orbital that ωB97X-D3(BJ)'s ion lacks is moved to ωB97M-V's vertical ionisation energy, as is any that lies above that, and the others keep Hartree–Fock's energies, which are often too deep. The rates depend strongly on those levels, so they're rougher than the peak. It's the total over all the ions that a collision gives, but leaves out excitation followed by autoionisation. Orbitals of like energies are listed together. Atoms beyond Ne have that basis uncontracted, and SBKJC core potentials, after Huo and Kim (Chem. Phys. Lett. 319, 576). Ionisation from those cores is left out.", "on_G₀W₀'s_levels": "The same sum, on ωB97X-D3(BJ)'s orbitals in that basis, with their binding energies from PySCF's G₀W₀ (density-fitted, by analytic continuation), and with no level moved. Each estimates a band of the photoelectron spectrum, without spin–orbit coupling, though beyond about 20 eV a real band often breaks up into satellites. Levels that DFT puts deeper than 40 eV only keep DFT's energies, and are marked so. A level's make-up is Löwdin's, in the free atoms' orbitals. Each spin has levels of its own, which only roughly stand for the ion's multiplets.", "dipole_and_polarisability": "ωB97M-V without its VV10 term, in PySCF, with all electrons in x2c-TZVPPall and diffuse functions. The polarisability is the electronic part alone, from the dipole in small static fields."}, "checks_against_measurements": ["On 13 measured peak cross sections of main-group molecules (etchants, CO2 and halides of Si, Ga, Ge and Sn), BEB on Hartree–Fock's levels is off by a mean of 1.54 Å² (20.6%), and it misses the limits that were set beforehand (20% in values, 50% in their differences, and 85% of those with the right sign). Its mean signed error is -9.8%, and its largest is 3.71 Å². Its differences between related molecules are 38% off, and 10 of the 11 that are clearly not zero have the right sign. On those 13, BEB on G₀W₀'s levels is off by 22.7%, and misses the limits too. On 7 more (alcohols, oxides of nitrogen and C2H2), which are too few to judge, the two are off by 12.5% and 20.6%, or 16.1% and 19.5% with a rough value for SiMe4.", "The rates, and the cross sections away from the peak, aren't checked.", "On 240 measured photoelectron bands up to 20 eV, of 50 small closed-shell molecules with no metal (matched in order), G₀W₀ is off by a mean of 0.24 eV (1.6%) and at most 1.0 eV, which passes the limit of 3% that was set beforehand. On 58 measured first bands of closed shells, many with heavy atoms, G₀W₀ is off by a mean of 0.15 eV (1.3%) and at most 0.5 eV, which passes the limit of 3% that was set beforehand. Radicals' aren't checked.", "On 16 measured polarisabilities (of hydrides, halides, three metallocenes and OsO4), ωB97M-V is off by a mean of 0.31 Å³ (3.6%), which passes the limit of 6% that was set beforehand, as do its trends. It had no case like this one, so this counts as unchecked."], "vertical_ionisation_energy_eV": {"ωB97M-V": 7.5, "PBE0-D3(BJ)": 7.69, "r²SCAN-D4": 7.7, "B2GP-PLYP-D3(BJ)": 7.58, "CCSD(T)": 7.58}, "Hartree–Fock_orbitals_[binding_eV,kinetic_eV,electrons]": [[8.3, 13.6, 1, "moved to the ionisation energy"], [11.8, 50.1, 2], [11.9, 41.8, 1], [12.1, 41.3, 1], [12.3, 17.8, 1], [13.3, 19.9, 1], [13.7, 33.7, 2], [14.4, 39.8, 2], [14.5, 31.8, 1], [14.6, 27.4, 3], [16.2, 35.3, 2], [16.6, 31.9, 2], [18.4, 34.9, 2], [21.5, 39.7, 2], [25.3, 35.1, 2], [28.1, 40.4, 2], [35.9, 68.3, 2], [305.7, 436.0, 6], [558.6, 794.4, 2]], "BEB_cross_section_Å²": {"8 eV": 0.104, "10 eV": 0.528, "12 eV": 0.903, "15 eV": 2.09, "20 eV": 4.92, "30 eV": 8.98, "50 eV": 12.2, "70 eV": 12.8, "100 eV": 12.4, "200 eV": 9.79, "500 eV": 5.71, "1000 eV": 3.46}, "its_peak": {"eV": 72, "Å²": 12.8}, "BEB_rate_coefficient_for_Maxwellian_electrons_m³_per_s": {"kT = 2 eV": {"value": 6.1e-16, "with_the_methods'_highest_and_lowest_ionisation_energies": [5.4e-16, 6.1e-16]}, "kT = 3 eV": {"value": 3.5e-15, "with_the_methods'_highest_and_lowest_ionisation_energies": [3.3e-15, 3.5e-15]}, "kT = 5 eV": {"value": 1.9e-14, "with_the_methods'_highest_and_lowest_ionisation_energies": [1.9e-14, 1.9e-14]}, "kT = 10 eV": {"value": 9.3e-14, "with_the_methods'_highest_and_lowest_ionisation_energies": [9.1e-14, 9.3e-14]}}, "on_G₀W₀'s_levels": {"G₀W₀_levels_[binding_eV,kinetic_eV,electrons,make-up]": [[7.9, 15.8, 1, "42% Al 3p, 32% Al 3s"], [10.6, 53.0, 2, "60% O 2p, 26% C 2p"], [10.8, 47.6, 1, "51% O 2p, 23% H 1s"], [11.1, 45.0, 1, "42% O 2p, 26% H 1s"], [12.0, 18.2, 1, "51% H 1s, 20% Al 3s"], [12.7, 22.7, 1, "48% H 1s"], [12.9, 33.9, 2, "56% C 2p, 32% H 1s"], [13.2, 38.4, 2, "40% C 2p, 31% O 2p"], [13.8, 31.1, 1, "45% C 2p, 34% H 1s"], [13.9, 27.2, 3, "52% C 2p, 37% H 1s"], [14.9, 34.0, 2, "59% C 2p"], [15.5, 31.5, 2, "60% C 2p, 21% H 1s"], [16.9, 34.2, 2, "43% C 2p, 32% O 2p"], [19.5, 41.1, 2, "26% C 2s, 26% H 1s"], [22.5, 36.0, 2, "48% C 2s, 32% H 1s"], [24.6, 42.1, 2, "51% C 2s, 22% H 1s"], [30.4, 68.0, 2, "62% O 2s"], [279.8, 435.5, 6, "99% C 1s", "DFT's"], [522.4, 793.8, 2, "100% O 1s", "DFT's"]], "BEB_cross_section_Å²": {"8 eV": 0.0112, "10 eV": 0.359, "12 eV": 0.873, "15 eV": 2.41, "20 eV": 5.67, "30 eV": 10.2, "50 eV": 13.6, "70 eV": 14.2, "100 eV": 13.7, "200 eV": 10.7, "500 eV": 6.22, "1000 eV": 3.75}, "its_peak": {"eV": 70, "Å²": 14.2}, "BEB_rate_coefficient_for_Maxwellian_electrons_m³_per_s": {"kT = 2 eV": 5.4e-16, "kT = 3 eV": 3.6e-15, "kT = 5 eV": 2.1e-14, "kT = 10 eV": 1e-13}, "agreement": "Its first level, at 7.93 eV, is 6% above ωB97M-V's vertical ionisation energy. Its peak is 11% above that on Hartree–Fock's levels, and its rate at kT = 3 eV is 2% above theirs."}, "in_ωB97M-V": {"dipole_moment_D": 1.32, "mean_polarisability_Å³": 12.2}, "atoms_in_ωB97X-D3(BJ)_Å": "Al 0.000 0.000 0.000; H -0.173 1.587 -0.158; C 3.059 -2.027 -1.225; C 2.276 -1.782 0.060; C 3.177 -1.769 1.291; O 1.604 -0.537 -0.038; H 2.384 -2.036 -2.094; H 3.801 -1.226 -1.373; H 3.588 -2.993 -1.185; H 1.531 -2.593 0.178; H 2.584 -1.596 2.202; H 3.920 -0.960 1.205; H 3.710 -2.727 1.399", "run_times": ["ωB97X-D3(BJ) relaxations of a neutral species, with its vibrations, and its single points in four functionals and with spin–orbit coupling, and its ions at that structure, its Hartree–Fock orbitals and its dipole in small fields, in PySCF (13 atoms): 571 s on 4 vCPUs (Intel Xeon).", "ωB97X-D3(BJ) single points of a neutral and its cation, with the neutral's Hartree–Fock orbitals and G0W0 levels, in PySCF (13 atoms): 51 s on 4 vCPUs (Intel Xeon)."]}